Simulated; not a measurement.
{"formula": "YAg2SbSe4", "space_group": "P2/m", "property": "infrared spectrum", "method": {"name": "r²SCAN, from the harmonic vibrations at Γ and the Born charges", "program": "dft", "known_error": "In our tests of r²SCAN on 200 measured infrared and Raman lines of 41 crystals, half of the frequencies were within 1.6% and nine in ten within 7%, soft ones worst, but no intensity was compared with a measurement."}, "notes": ["By symmetry, the optical modes are 4Ag + 2Bg, seen in Raman spectra alone; and 5Au + 10Bu, seen in infrared spectra alone.", "Only a few kinds of bond are examined in naming a mode's motion, so it may also stretch others.", "The lines are at their harmonic, transverse frequencies. Stability away from Γ wasn't calculated. Intensities are areas, averaged over directions and for a mole of the formula as it's written. A relative one has the largest as 100, and is null where symmetry forbids the line. Brackets give the direction of the field that is absorbed. Only the main shares of the kinetic energy are given.", "The values leave out spin–orbit coupling.", "The remaining notes are on the crystal's structure and ground state.", "r²SCAN puts Cu's and Ag's filled d levels too high, so such a compound's gap is typically 0.6 to 1.1 eV too narrow, and can close."], "caution": "Some of these results are doubtful; see the notes after them.", "values": {"infrared_active_lines": 15, "strongest_line_cm-1": null}, "structure": {"cell": {"a": 6.921, "b": 4.123, "c": 7.187, "beta": 110.49}, "sites": [["Ag", "1a", 0, 0, 0], ["Ag", "1f", 0, 0.5, 0.5], ["Y", "1e", 0.5, 0.5, 0], ["Sb", "1g", 0.5, 0, 0.5], ["Se", "2m", 0.2535, 0, 0.7499], ["Se", "2n", 0.2481, 0.5, 0.2471]], "relaxed_in": "r²SCAN", "starting_structure": "a calculated one from the Alexandria database"}, "ground_state": {"method": "r²SCAN", "program": "dft", "energy_above_hull_meV_per_atom": 39, "magnetic_order": "none"}, "notes_on_the_results": {"notes": ["In r²SCAN the gap is only 0.16 eV, under the 0.3 eV that we ask of an infrared spectrum. So the spectrum's numbers are only as calculated, and none but the number of lines counts as a value.", "The Born charges, as means over directions and each element's atoms, are 1.95 for Ag, 3.65 for Y, 5.71 for Sb and −3.32 for Se. A line's dipole needn't follow from the mean Born charges, since their principal values run from 1.16 to 2.56 for Ag, from 1.73 to 5.22 for Y, from 3.33 to 7.56 for Sb and from −4.75 to −2.13 for Se."]}, "run_times": {"this_property": ["r²SCAN DFPT Γ-point phonons, permittivity and Born charges with their ground state (8 atoms, 120 k-points, 350-point k-mesh for the density and further k-points of its own for the field's response): 3.6 min on 16 vCPUs (Intel Xeon).", "r²SCAN DFPT Γ-point phonons with their ground state (8 atoms, 432 k-points): 2.9 min on 16 vCPUs (Intel Xeon).", "Together these used 1.7 vCPU-hours."]}}